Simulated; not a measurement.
{"formula": "Mg5ZrZn6", "space_group": "Cmmm", "property": "relaxed structure and formation energy", "method": {"name": "r²SCAN", "program": "dft", "known_error": "On alloys and other crystals with few anions or none in our tests, it missed measured formation enthalpies by 0.05 eV per atom and volumes by 1.5% on average. Its competing phases and elements may have used any of our builds. Put on one zero, their energies agreed within 0.13 meV per atom in nine of ten, but about one magnetic run in fifty ended in another state."}, "notes": ["The hull is built from a list of measured and predicted phases of these elements, in the same method. Most of those were relaxed by a learned potential and then loosely by DFT, which in a few left the potential's cell as it was.", "In our tests the cohesive energies of 22 transition metals missed by 0.4 eV per atom on average, and a compound carries its elements' errors in proportion.", "The states at the Fermi level are averaged over about 0.1 eV.", "A label such as Mg1 counts that element's sites, in the structure's order.", "The formation energy is relative to hcp Mg, ω-Zr (lower in r²SCAN than its usual form) and hcp Zn.", "Our list of phases has no other structure of this formula, so none was compared."], "values": {"formation_energy_eV_per_atom": -0.122, "energy_above_hull_meV_per_atom": 66, "cohesive_energy_eV_per_atom": 2.05, "band_gap_eV": 0.0, "states_at_fermi_level_per_eV_per_atom": 0.33, "unenhanced_sommerfeld_coefficient_mJ_per_K2_per_mol_of_atoms": 0.77, "density_g_per_cm3": 4.79, "volume_Å3_per_atom": 17.46, "magnetic_order": "none", "dimensions_of_bonding": 3, "is_polar": false, "nearest_neighbours_Å": {"Mg–Zn": 2.77, "Zr–Zn": 2.84}, "neighbours": {"Mg1": "8 Zn (4 at 2.77 and 4 at 2.86 Å) and 4 Mg at 3.26 Å", "Mg2": "8 Zn (2 at 2.82, 4 at 2.83 and 2 at 2.85 Å) and 4 Mg (2 at 3.14 and 2 at 3.26 Å)", "Mg3": "8 Zn (4 at 2.80, 2 at 2.86 and 2 at 2.88 Å), 2 Zr at 3.20 Å and 2 Mg at 3.26 Å", "Zr": "8 Zn (4 at 2.84 and 4 at 2.86 Å) and 4 Mg at 3.20 Å", "Zn1": "6 Mg (2 at 2.77, 2 at 2.85 and 2 at 2.88 Å), 2 Zr at 2.86 Å and 5 Zn (1 at 3.21 and 4 at 3.22 Å)", "Zn2": "7 Mg at 2.80 to 2.86 Å, 1 Zr at 2.84 Å and 4 Zn at 3.22 Å"}, "lowest_mixture_of_other_formulas": [{"formula": "MgZrZn4", "space_group": "P6/mmm", "share_of_atoms": 0.5, "formation_energy_eV_per_atom": -0.294, "structure_is_by_analogy": true}, {"formula": "MgZn2", "space_group": "P6_3/mmc", "share_of_atoms": 0.25, "formation_energy_eV_per_atom": -0.165, "structure_is_from": "the Materials Project"}, {"formula": "Mg", "share_of_atoms": 0.25}], "energy_above_that_mixture_meV_per_atom": 66}, "structure": {"cell": {"a": 4.509, "b": 13.792, "c": 6.74}, "sites": [["Mg", "2a", 0, 0, 0], ["Mg", "4i", 0, 0.3295, 0], ["Mg", "4j", 0, 0.3354, 0.5], ["Zr", "2d", 0, 0, 0.5], ["Zn", "4l", 0, 0.5, 0.2381], ["Zn", "8n", 0, 0.1668, 0.2533]], "relaxed_in": "r²SCAN", "before_relaxation": {"source": "a calculated one from the Alexandria database", "space_group": "P2/m", "cell": {"a": 4.516, "b": 6.969, "c": 7.201, "beta": 107.52}, "sites": [["Mg", "1a", 0, 0, 0], ["Mg", "2m", 0.331, 0, 0.6579], ["Mg", "2n", 0.3395, 0.5, 0.6719], ["Zr", "1b", 0, 0.5, 0], ["Zn", "2j", 0.5, 0.2408, 0], ["Zn", "4o", 0.1617, 0.2547, 0.335]]}}, "notes_on_the_results": {"notes": ["DFT reaches this structure both by itself and after a learned potential has taken the relaxation's first steps. No distortion of lower symmetry was looked for, except any that an order of spins or orbitals brings, so the crystal may be unstable against one.", "The crystal's relaxation began in space group P2/m with 12 atoms in the primitive cell, and ended within 0.03 Å of the higher symmetry of space group Cmmm.", "No lower state came from starting with parallel or opposed spins."]}, "run_times": {"relaxation_and_ground_state": ["The learned potential PET-MAD, first guess at the structure, which DFT may not use (12 atoms): 11 s on 4 vCPUs (AMD EPYC).", "r²SCAN single point, 5 runs (12 atoms): from 13 s (160 k-points, light settings) to 31 s (48 k-points, spin-polarised) on 4 vCPUs (AMD EPYC), summing to 97 s.", "r²SCAN single point, 7 runs (spin-polarised, light settings): from 10 s (12 atoms, 160 k-points) to 14 s (24 atoms, 80 k-points) on 16 vCPUs (AMD EPYC), summing to 82 s.", "r²SCAN relaxation, 3 runs (12 atoms): from 9 s (72 k-points, 5 steps) to 18 s (200 k-points, 7 steps) on 16 vCPUs (AMD EPYC), summing to 44 s.", "r²SCAN single point with band energies (12 atoms, 192 k-points, bands at 320 k-points): 15 s on 16 vCPUs (AMD EPYC).", "Together these used 45 vCPU-minutes."]}}